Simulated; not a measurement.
{"formula": "GeAsSe", "space_group": "C2/m", "property": "one free layer's structure and bands, and the energy to peel it off the crystal", "method": {"name": "r²SCAN+rVV10, with HSE06 for the gap that is marked so", "program": "dft", "known_error": "In our tests its exfoliation energies lay within the wide scatter of measurements for three crystals and 35% under the one measurement for a fourth, the gaps of 11 monolayers were on average a fifth narrower than tunnelling spectra give on a substrate (which itself narrows them), and the ionisation energies of three dichalcogenides were within 0.15 eV of the usual values on a substrate, so that with the narrow gaps their affinities came out 0.4 to 0.6 eV too large, while wide-gap BN's ionisation energy was 1.5 eV too small. Those tests were all without HSE06."}, "notes": ["X lies along the layer's a, and Y along its b.", "The layer's values leave out spin–orbit coupling.", "The layer was relaxed with about 14 Å of vacuum between its images, keeping its symmetry, and wasn't tested for distortions or unstable vibrations. Its cell is converged to about 0.3% by its stress, with any steps made between relaxations in fixed cells.", "The space group and the ground state are the bulk crystal's, as are the sizes of the errors in the later notes, though their warnings about the method hold for the layer too."], "caution": "Some of these results are doubtful; see the notes after them.", "structure": {"free_layer": {"layer_group_in_its_standard_setting": "p2/m11", "cell": {"a": 3.833, "b": 6.849, "gamma": 90.0}, "columns": ["element", "x", "y", "height_Å"], "atoms": [["Ge", 0.0, 0.2905, -0.503], ["Ge", 0.0, 0.7095, 0.503], ["As", 0.5, 0.0801, -1.096], ["As", 0.5, 0.9199, 1.096], ["Se", 0.0, 0.5879, -1.722], ["Se", 0.0, 0.4121, 1.722]], "relaxed_in": "r²SCAN+rVV10"}, "bulk_crystal": {"cell": {"a": 11.511, "b": 3.84, "c": 6.773, "beta": 93.78}, "sites": [["Ge", "4i", 0.0514, 0, 0.2916], ["As", "4i", 0.4003, 0, 0.9192], ["Se", "4i", 0.1454, 0, 0.6151]], "relaxed_in": "r²SCAN+rVV10", "starting_structure": "a calculated one from the Alexandria database"}}, "values": {"exfoliation_energy_meV_per_Å2": 21.7, "exfoliation_energy_meV_per_atom": 94, "layer_band_gap_eV": 0.85, "layer_gap_is_direct": false, "layer_least_direct_gap_eV": 1.06, "layer_valence_top_at": "Y", "layer_conduction_bottom_at": "S", "layer_band_gap_hse06_eV": 1.31, "layer_ionisation_energy_eV": 4.91, "layer_electron_affinity_eV": 4.06, "layer_magnetic_order": "none", "layer_thickness_between_outermost_nuclei_Å": 3.44, "layer_strain_when_freed_percent": {"least": -0.2, "greatest": 1.1}, "layer_spacing_in_the_crystal_Å": 5.74, "shortest_contact_between_layers_Å": 3.47}, "ground_state": {"method": "r²SCAN+rVV10", "program": "dft", "energy_above_hull_meV_per_atom": 59, "magnetic_order": "none"}, "notes_on_the_results": {"notes": ["Where the edges lie is less sure than the gap, since other valleys may come close.", "In HSE06, by the DFT code, at the same positions and without spin–orbit coupling, the layer's gap is 1.31 eV, indirect by 0.19 eV. The crystal's gap in HSE06 is 1.08 eV.", "The shortest contact between the crystal's layers is As–Se, which may be partly a chemical bond, unlike those in the van der Waals crystals of our tests.", "The remaining notes are on the crystal's structure and ground state.", "The crystal lies 59 meV per atom above another structure of this formula, a measured one (COD 1524563) in space group Pnna.", "At its size, the gap in r²SCAN+rVV10 is typically 20 to 40% too narrow, by our tests, and can be under half the real one."]}, "run_times": {"this_property": ["r²SCAN+rVV10 single point, 14 runs (6 atoms): from 9 s (40 k-points, cell with vacuum) to 33 s (280 k-points) on 4 vCPUs, summing to 4.9 min.", "r²SCAN+rVV10 single point (6 atoms, 280 k-points): 8 s on 16 vCPUs (AMD EPYC).", "r²SCAN+rVV10 relaxation in a fixed cell, 4 runs (6 atoms, 40 k-points, cell with vacuum): from 7 s (5 steps) to 10 s (6 steps) on 16 vCPUs (AMD EPYC), summing to 35 s.", "r²SCAN+rVV10 single point with band energies (6 atoms, 40 k-points, bands at 84 k-points, cell with vacuum): 8 s on 16 vCPUs (AMD EPYC).", "r²SCAN+rVV10 single point with band energies (6 atoms, 40 k-points, bands at 42 k-points, cell with vacuum): 16 s on 4 vCPUs (AMD EPYC).", "HSE06 single point with band energies (6 atoms, 32 k-points, bands at 3 k-points, cell with vacuum): 17 s on 32 vCPUs (AMD EPYC).", "HSE06 single point with band energies (6 atoms, 108 k-points, bands at 6 k-points): 23 s on 16 vCPUs (AMD EPYC).", "Together these used 49 vCPU-minutes."]}}